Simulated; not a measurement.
{"formula": "Tl2U3O8(IO3)4", "space_group": "P-1", "property": "band gap", "method": {"name": "HSE06, without phonons or spin–orbit coupling, but for the values that name the coupling", "program": "dft"}, "notes": ["The change that spin–orbit coupling makes to the gap is from HSE06 made self-consistent with it.", "In our tests on five halides of Tl or Pb, HSE06's gap with the coupling was 0.4 to 1.0 eV narrower than the measured one.", "Coordinates of k are in the reciprocal axes of the conventional cell."], "structure": {"cell": {"a": 7.073, "b": 8.039, "c": 9.109, "alpha": 91.47, "beta": 105.33, "gamma": 91.61}, "sites": [["Tl", "2i", 0.2485, 0.5918, 0.8409], ["U", "1a", 0, 0, 0], ["U", "2i", 0.4482, 0.0784, 0.8049], ["I", "2i", 0.1248, 0.7996, 0.3798], ["I", "2i", 0.293, 0.3495, 0.4366], ["O", "2i", 0.0437, 0.287, 0.4403], ["O", "2i", 0.0517, 0.2097, 0.0769], ["O", "2i", 0.0898, 0.5997, 0.2836], ["O", "2i", 0.1053, 0.1032, 0.7086], ["O", "2i", 0.2291, 0.9078, 0.2383], ["O", "2i", 0.3093, 0.9862, 0.986], ["O", "2i", 0.3489, 0.5224, 0.5741], ["O", "2i", 0.4253, 0.1874, 0.5549], ["O", "2i", 0.4266, 0.8683, 0.7246], ["O", "2i", 0.4647, 0.2917, 0.876]], "relaxed_in": "r²SCAN", "starting_structure": "a measured one from the Crystallography Open Database"}, "values": {"band_gap_eV": 3.68, "gap_type": "direct", "valence_top_at": "zone-boundary point k = (−0.5, 0.5, 0.5)", "conduction_bottom_at": "zone-boundary point k = (−0.5, 0.5, 0.5)", "least_direct_gap_eV": 3.68, "band_gap_with_spin_orbit_eV": 3.34, "least_direct_gap_with_spin_orbit_eV": 3.34}, "ground_state": {"method": "r²SCAN", "program": "dft", "energy_above_hull_meV_per_atom": 0, "band_gap_eV": 2.16, "band_gap_with_spin_orbit_eV": 1.77, "magnetic_order": "none"}, "notes_on_the_results": {"notes": ["A uranyl group also absorbs light from about 2.5 eV (Skrodzki et al., 2018, Sci. Rep. 8, 11629), by an excitation within the group, which a band gap leaves out."]}, "run_times": {"this_property": ["HSE06 single point with band energies (29 atoms, 24 k-points, bands at 6 k-points): 5.9 min on 32 vCPUs (AMD EPYC).", "HSE06 single point with band energies (29 atoms, 8 k-points, bands at 2 k-points): 2.4 min on 16 vCPUs (AMD EPYC).", "HSE06+SOC single point with band energies (29 atoms, 8 k-points, bands at 2 k-points): 16 min on 32 vCPUs (AMD EPYC).", "Together these used 12 vCPU-hours."]}}